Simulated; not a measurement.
{"formula": "GaCl3", "space_group": "C2/m", "property": "relaxed structure and ground state", "method": {"name": "LAK", "program": "VASP 6.6.1", "in_general": "The crystal is relaxed with density functional theory in VASP, a plane-wave PAW code, using LAK, a meta-GGA functional, with spin. DFT starts from a learned potential's guess (PET-MAD or PET-OMat) where that lies near the starting structure, and from the starting structure too where the guess goes far. A few collinear magnetic orders are tried wherever a moment survives, and the relaxation keeps the starting symmetry unless such an order lowers it. All this is at 0 K, for perfectly ordered crystals, without zero-point energy, spin–orbit coupling, a Hubbard U or long-range dispersion forces. VASP gives the energies, forces and stresses, and our own optimiser moves the atoms and the cell, with the stress corrected for the finite cutoff."}, "values": {"volume_Å3_per_atom": 28.71, "density_g_per_cm3": 2.55, "formation_energy_eV_per_atom": -1.426, "band_gap_eV": 4.81, "least_direct_gap_eV": 4.81, "magnetic_order": "none"}, "structure": {"cell": {"a": 11.985, "b": 6.745, "c": 6.916, "beta": 124.75}, "sites": [["Ga", "4i", 0.159, 0, 0.2288], ["Cl", "4g", 0, 0.2424, 0], ["Cl", "4i", 0.1945, 0, 0.5693], ["Cl", "4i", 0.3215, 0, 0.1889]], "relaxed_in": "LAK", "starting_structure": "a measured one from the Crystallography Open Database", "before_relaxation": {"space_group": "C2/m", "cell": {"a": 11.948, "b": 6.855, "c": 7.05, "beta": 125.69}, "sites": [["Ga", "4i", 0.1587, 0, 0.23], ["Cl", "4g", 0, 0.2369, 0], ["Cl", "4i", 0.1924, 0, 0.5591], ["Cl", "4i", 0.3213, 0, 0.1953]]}}, "measured": ["Measured at an unlisted temperature: a = 11.948 Å, b = 6.855 Å, c = 7.050 Å and β = 125.69° (Zeitschrift für Kristallographie 219, 88, 2004; COD 8103997). The relaxed volume is 2.0% smaller. In the measured cell, the relaxed fractional coordinates put every atom within 0.07 Å of its measured place."], "notes_on_the_results": {"notes": ["Relaxed GaCl₃: space group C2/m, 8 atoms in the primitive cell, 28.71 Å³ per atom, 2.55 g/cm³", "Neighbours: Ga has 4 Cl (1 at 2.12, 1 at 2.14 and 2 at 2.32 Å) [GaCl₄ tetrahedron, angles 90 to 122°]. Cl1 has 2 Ga at 2.32 Å (90° apart). Cl2 has 1 Ga at 2.14 Å. Cl3 has 1 Ga at 2.12 Å. The shortest Ga–Ga distance is 3.28 Å.", "The strongest bonds, judged by their lengths, form separate Ga₂Cl₆ groups, and the shortest contact between those is Cl–Cl at 3.47 Å.", "Formation energy: −1.426 eV per atom, from α-Ga (space group Cmce) and Cl₂ molecules.", "Magnetism: no moments survive from a start with parallel spins.", "Band gap (LAK): 4.81 eV, direct, at Γ. The valence bands are as high at a point near k = (0.11, 0, 0.11), to within 0.01 eV. Here k is in the reciprocal axes of the conventional cell."]}, "run_times": {"this_calculation": ["VASP, LAK single point (8 atoms, 3×3×3 k-mesh, spin-polarised, light settings): 3.6 min on 4 vCPUs (AMD EPYC).", "The learned potential PET-OMat, finite-difference Hessian to precondition DFT's relaxation, 2 runs (8 atoms): 12 s each on 4 vCPUs (AMD EPYC).", "VASP, LAK relaxation, 2 runs (8 atoms): 9.3 min (108 k-points, 7 steps) and 9.8 min (3×3×3 k-mesh, 10 steps) on 16 vCPUs (AMD EPYC).", "VASP, LAK single point with band energies (8 atoms, 48 k-points, bands at 85 k-points): 2.9 min on 16 vCPUs (AMD EPYC).", "Together these used 6.1 vCPU-hours."]}}